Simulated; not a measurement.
{"step": "(CH3)2NNH2* → N(CH3)2* + NH2*", "covered_by": "PF3*, 4 in the cell, or 3.6 a nm²", "face": "Mo(110)", "about": "Part of a network of reactions for the thermal atomic layer deposition of Mo on itself. The slab was cut from the crystal at rev-vdW-DF2's lattice (a = 3.149 Å), and is 6.7 Å thick, with its lowest 50% of atoms held. In rev-vdW-DF2's tests of this slab with Cl, CO and an adatom, a finer k-mesh than the energies' moved an energy of adsorption by up to 0.03 eV (1.5%), a wider cell (where the site was the same) by 0.02 eV (0.8%), and more held layers by 0.02 eV (0.9%), where the percentages are of those energies' mean size. ", "method": "Plane-wave PAW DFT in our DFT code. rev-vdW-DF2 made the structures and vibrations, from starts that learned potentials proposed, and r²SCAN+rVV10, optB88-vdW and RPBE are single points on those structures. optB88-vdW is close kin to rev-vdW-DF2, so their agreement shows little. RPBE has no dispersion, so it binds large fragments too weakly, to the slab and to each other. A star marks what is adsorbed. Energies are electronic, with no zero-point energy unless they say so. PET-MAD ran with D3 dispersion. The slab is Mo64, with its lowest 32 atoms held, in a cell of 1.12 nm² by 25 Å, with a dipole correction. Its k-mesh is 2×2 shifted for structures and 3×3 for energies, which are extrapolated from a Gaussian smearing of 0.2 eV. Each energy had a search for lower electronic states. rev-vdW-DF2's also tested for a magnet, and the other methods have spin only where it found one. In a bond or a structure the slab's atoms are marked (s) and the layer's (l), and z is from the slab's highest atom under the layer alone. Atoms count as bonded within 1.22 times the sum of their covalent radii plus 0.1 Å, and hollows of different stacking aren't told apart. Wavenumbers are with the slab held still, so by the reduced mass the stretch of a bond to one of its atoms is too low, by up to about half where that atom is much the lighter. The layer is held still too, so the stretch of a heavy atom's bond to one of its light atoms can be several times too low. The layer's copies are spectators, and whatever the equation names is added to them. Every structure has that same count, which stay whole on the slab but are arranged anew, and its energy is taken against the layer alone, as its own search arranged it, which needn't be the lowest way. What is added can squeeze the spectators into the rest of a small cell, which can cost more than on a wide face at this coverage. Only a metal atom that is added, bare or in a complex, may bond to spectators, and not if one of its ligands is their like. Any other bond to one counts as another species, and so as another step. Whether such a layer would form, or last at a process's temperature, isn't tested here. Each reactant and product is at its lowest found, in a cell of its own with the whole layer.", "the_layer_alone_in_rev-vdW-DF2": {"copies_by_their_bonds": {"P to 2 Mo": 4}}, "search": "The learned potential PET-MAD began 18 scans and 40 guesses with the bonds half made, tried tops in 112 further arrangements of the spectators, and refined the lowest. DFT tried 3 of its lowest paths, and a lower one may exist. Moves between sites, of the spectators too, are taken to be faster than the step.", "known_errors": ["Against 15 barriers of small molecules on Ru, Rh, Ir and NiAl, derived from measurements (three are those of functionals that match molecular beams, one of them RPBE), the mean absolute error was 0.41 eV (46% of the mean size) in rev-vdW-DF2, 0.50 (55%) in r²SCAN+rVV10, 0.35 (39%) in optB88-vdW and 0.16 (18%) in RPBE. On average rev-vdW-DF2 put the 7 from the gas 0.56 eV (77%) too low, the 5 splittings on the surface 0.29 eV (31%) too low and the 3 recombinations 0.28 eV (22%) too high. In rev-vdW-DF2, 29 differences between them of over 0.2 eV (0.87 on average) were 58% off, and 86% had the right sign. So rev-vdW-DF2 missed our pass mark (0.2 eV and 25%, with differences under 50% off and 85% right in sign). RPBE met it. Trends between faces are barely tested. No measured case had a halogen, a precursor or a large ligand, or was on Mo or a silicide.", "That check is of clean faces. Among spectators only two values were checked, water's binding among O on Ru and CO's barrier to burning among O on Rh (with 0.44 of a layer, against the measured 0.5), and the mean absolute error was 0.18 eV (20% of the mean size) in rev-vdW-DF2, 0.33 (37%) in r²SCAN+rVV10, 0.18 (21%) in optB88-vdW and 0.27 (30%) in RPBE. These are too few for a pass.", "A lower arrangement may exist. A fragment that is no step's reactant has seldom had such a start.", "Of 161 random states and tops on covered faces, a search twice as long from another seed found one lower by over 0.1 eV for 29 (18%), by 1.12 eV at most, and only a higher one for 25. It found one for 1 of the 2 that had none.", "In 14 random cases with no spin in the narrower cells, VASP's r²SCAN+rVV10 gave the saddles' heights over their two ends within 0.008 eV of this program's on average (1.0% of their mean size), and 0.04 eV at worst."], "outcome": "The top is a saddle that was converged on DFT's forces, with a negative curvature along its mode. DFT relaxations from its two sides gave the structures before and after it. Those could stop at 0.05 eV/Å, so either may be a shelf and no true minimum.", "top_above_the_reactants_eV": {"covered": {"rev-vdW-DF2": 0.44, "r²SCAN+rVV10": 0.57, "optB88-vdW": 0.39, "RPBE": 0.44, "range": "0.18 eV, 39% of their mean size (0.18 eV without RPBE)"}, "clean": {"rev-vdW-DF2": 0.34, "r²SCAN+rVV10": 0.45, "optB88-vdW": 0.29, "RPBE": 0.32}}, "top_above_the_free_molecule_eV": {"covered": {"rev-vdW-DF2": -1.78, "r²SCAN+rVV10": -1.83, "optB88-vdW": -1.93, "RPBE": -0.23, "range": "1.70 eV, 118% of their mean size (0.15 eV without RPBE)", "signs": "agree"}, "clean": {"rev-vdW-DF2": -1.44, "r²SCAN+rVV10": -1.52, "optB88-vdW": -1.51, "RPBE": -0.29}}, "rise_of_the_top_from_the_clean_face_eV": {"rev-vdW-DF2": -0.34, "r²SCAN+rVV10": -0.31, "optB88-vdW": -0.42, "RPBE": 0.05, "range": "0.47 eV, 168% of their mean size (0.11 eV without RPBE)", "signs": "differ, but only by RPBE's"}, "rates": {"about": "By transition-state theory, at kT/h over the highest in free energy of the top and the two sides, with no tunnelling, diffusion or count of equivalent paths. Where two fragments meet, a constant is per site, and is to be multiplied by both coverages. The adsorbate's atoms vibrate harmonically on a rigid slab, with imaginary modes and those under 50 cm⁻¹ raised to that, which understates the entropy of what is loosely bound. They leave out the layer's own vibrations and the entropy of its arrangements. The products apart have no energy here, so no rise to them is counted.", "°C": [200, 300, 400], "forward": {"rev-vdW-DF2_zero_point_change_to_the_top_eV": -0.12, "rev-vdW-DF2_prefactor_over_the_top_at_300_°C_per_s": "1.2e+13", "log10_rate_constant_per_s": {"rev-vdW-DF2": [9.5, 10.2, 10.7], "r²SCAN+rVV10": [8.1, 9.1, 9.7], "optB88-vdW": [10.0, 10.6, 11.1], "RPBE": [9.5, 10.2, 10.7], "range": [1.9, 1.5, 1.4], "range_without_RPBE": [1.9, 1.5, 1.4]}}, "from_the_gas": {"about": "Of an ideal gas that is trapped at every collision, and then either leaves or takes this step, on 15 sites a nm². It assumes a free way to where the path begins, which may be a ready hole in the layer, so the real chance may be orders of magnitude lower.", "collisions_per_site_and_s_at_10_Pa": [10000.0, 9500.0, 8700.0], "log10_chance_per_collision_if_the_way_in_is_free": {"rev-vdW-DF2": [0.0, 0.0, 0.0], "r²SCAN+rVV10": [0.0, 0.0, 0.0], "optB88-vdW": [0.0, 0.0, 0.0], "RPBE": [-2.8, -3.1, -3.3], "range": [2.8, 3.1, 3.3], "range_without_RPBE": [0.0, 0.0, 0.0]}}}, "in_rev-vdW-DF2": {"apart": {"(CH3)2NNH2*": "N to 1 Mo (×2)", "NH2*": "N to 2 Mo"}, "along_the_path": {"before": {"eV_against_the_top_on_the_structures_mesh": -0.47, "parting_N5–N10_Å": 1.49, "bonded": "N to 1 Mo (×2)"}, "top": {"eV_against_the_top_on_the_structures_mesh": 0.0, "parting_N5–N10_Å": 1.91, "bonded": "N to 1 Mo (×2)"}, "after": {"eV_against_the_top_on_the_structures_mesh": -2.45, "parting_N5–N10_Å": 2.95, "bonded": "N to 2 Mo (×2)"}}, "at_the_top": {"bonds_to_the_slab_Å": {"N5–Mo(s)": [2.22], "N10–Mo(s)": [2.1]}, "own_bonds_Å": {"C1–N5": 1.47, "N5–C6": 1.46}, "bader_charge_e": -0.12, "bader_charges_e": {"C1": 0.3, "N5": -0.82, "C6": 0.3, "N10": -0.9}, "work_function_eV": {"the_layer_alone": 5.43, "with_it": 4.84}, "wavenumbers_cm-1": "497i 89 126 160 196 215 273 303 323 344 462 502 565 791 864 917 980 1052 1092 1124 1170 1359 1380 1396 1417 1425 1436 1472 2815 2908 2926 3000 3005 3033 3318 3418", "to_the_nearest_spectators_Å": ["H11–F(l) 2.04", "H12–F(l) 2.17", "H9–F(l) 2.46"], "structure_Å": "C1 0.00 0.00 3.21; H2 0.22 0.97 2.75; H3 -1.07 -0.02 3.46; H4 0.57 -0.12 4.14; N5 0.32 -1.08 2.27; C6 0.18 -2.39 2.91; H7 -0.88 -2.65 3.02; H8 0.66 -2.41 3.91; H9 0.68 -3.17 2.30; N10 2.22 -0.95 2.09; H11 2.38 -0.11 2.66; H12 2.52 -1.78 2.61; Mo(s) -0.23 -0.85 0.13; Mo(s) 2.52 -0.88 0.02; F(l) 2.63 1.89 2.99; F(l) 3.90 -3.45 2.68; F(l) 1.71 -5.16 3.31"}}, "doubts": ["The barrier to getting through the layer from the gas has no estimate here, and may be what limits this step."], "run_times": ["a search for a fragment's layers with the learned potential PET-MAD (100 atoms): 1,724 s on 16 vCPUs (AMD EPYC).", "anneals by molecular dynamics, and relaxations with a learned potential, and not DFT (80 atoms): 136 s on one shared H100.", "relaxations with a learned potential, and not DFT (80 atoms): 2 s on one shared H100.", "rev-vdW-DF2 relaxation of a slab in our DFT code, 4 runs (80 atoms): 126 to 213 s each on 16 vCPUs (AMD EPYC).", "rev-vdW-DF2 single point on a slab in our DFT code, with a search for lower electronic states, 4 runs (80 to 92 atoms): 33 to 467 s each on 16 vCPUs (AMD EPYC).", "a search for a fragment's poses with the learned potential PET-MAD (76 atoms): 251 s on 16 vCPUs (AMD EPYC).", "a search for a step's saddles with the learned potential PET-MAD, 2 runs (76 to 92 atoms): 866 to 1,685 s each on 16 vCPUs (AMD EPYC, Intel Xeon).", "a search for a fragment's poses among spectators with the learned potential PET-MAD (92 atoms): 482 s on 16 vCPUs (AMD EPYC).", "rev-vdW-DF2 search for a saddle and its ends in our DFT code, with the learned potential PET-MAD choosing the steps (92 atoms): 1,113 s on 16 vCPUs (AMD EPYC).", "r²SCAN+rVV10 single point on a slab in our DFT code, with a search for lower electronic states, 2 runs (80 to 92 atoms): 241 to 390 s each on 16 vCPUs (AMD EPYC, Intel Xeon).", "optB88-vdW single point on a slab in our DFT code, with a search for lower electronic states, 2 runs (80 to 92 atoms): 75 to 256 s each on 16 vCPUs (AMD EPYC, Intel Xeon).", "RPBE single point on a slab in our DFT code, with a search for lower electronic states, 2 runs (80 to 92 atoms): 65 s each on 16 vCPUs (AMD EPYC).", "rev-vdW-DF2 force constants of an adsorbate by finite differences in our DFT code, 2 runs (92 atoms): 500 to 2,339 s each on 16 vCPUs (AMD EPYC, Intel Xeon)."]}